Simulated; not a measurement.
{"formula": "CoAs2", "space_group": "P2_1/c", "property": "Seebeck coefficient against doping and temperature", "of": {"carriers": "holes"}, "method": {"name": "Boltzmann equation at a constant relaxation time, on HSE06's bands with spin–orbit coupling, as our own script fitted them to its levels and r²SCAN's", "program": "The DFT code and BoltzTraP2 26.3.1", "known_error": "In our tests on 16 doped crystals with gaps under 1 eV in r²SCAN, it missed 66 measured coefficients by 20 μV/K in the median, and nine in ten by under 70."}, "notes": ["BoltzTraP2 interpolated the bands from 596 k-points that symmetry leaves distinct, and misses further points near the edges by about 1 meV.", "The undoped values hang on the gap, and the coefficient above all on the assumption that electrons and holes have the same relaxation time. At 300 K they hold only for a perfect crystal, since a real one's defects can outnumber so few carriers.", "Each mass is that of one parabolic band with as many holes and the same conductivity or Seebeck coefficient. Those are of the holes alone, and count the undoped crystal's own among them.", "The values without an axis are for grains of all orientations side by side. In so low a symmetry the axes are the conductivity's principal ones, which are found anew at each doping and temperature.", "While one sign of carrier conducts, the coefficient depends on how the relaxation time changes with energy, and not on its length. The second set of values has scattering in proportion to the density of states, which in doped crystals missed measurements by more, nearly always falling short, and sometimes had the wrong sign.", "Doping only moves the Fermi level in the static crystal's bands, which is crude at 10²¹ per cm³. Phonon drag and polarons are left out, and whether the crystal can be so doped or so heated isn't calculated."], "caution": "Some of these results are doubtful; see the notes after them.", "values": {"net_doping_per_cm3": [1e+18, 1e+19, 1e+20, 1e+21], "seebeck_coefficient_microvolt_per_K": {"300 K": [446, 263, 112, 46], "600 K": [91, 271, 192, 85], "900 K": [33, 83, 222, 117]}, "seebeck_coefficient_with_scattering_by_density_of_states_microvolt_per_K": {"300 K": [366, 186, 66, -7], "600 K": [201, 243, 120, 5], "900 K": [138, 155, 151, 26]}, "seebeck_coefficient_by_axis_microvolt_per_K": {"best conducting": {"300 K": [450, 265, 112, 30], "600 K": [83, 265, 180, 60], "900 K": [-16, 36, 194, 92]}, "second": {"300 K": [451, 264, 109, 62], "600 K": [-15, 314, 189, 107], "900 K": [29, 83, 240, 138]}, "third": {"300 K": [428, 255, 120, 51], "600 K": [237, 235, 227, 94], "900 K": [168, 200, 262, 128]}}, "conductivity_over_relaxation_time_1e18_per_ohm_m_s": {"300 K": [0.078, 0.77, 7.3, 58], "600 K": [0.56, 0.93, 7.0, 56], "900 K": [2.9, 3.0, 7.0, 52]}, "conductivity_over_relaxation_time_by_axis_1e18_per_ohm_m_s": {"best conducting": {"300 K": [0.13, 1.3, 12, 74], "600 K": [0.91, 1.5, 11, 69], "900 K": [4.7, 4.9, 11, 63]}, "second": {"300 K": [0.062, 0.6, 5.8, 59], "600 K": [0.42, 0.69, 5.4, 56], "900 K": [2.2, 2.3, 5.3, 52]}, "third": {"300 K": [0.044, 0.41, 3.7, 43], "600 K": [0.36, 0.57, 4.2, 43], "900 K": [1.8, 1.9, 5.1, 41]}}, "undoped_seebeck_coefficient_microvolt_per_K": {"300 K": 108, "600 K": 50, "900 K": 27}, "undoped_seebeck_coefficient_with_scattering_by_density_of_states_microvolt_per_K": {"300 K": 221, "600 K": 183, "900 K": 136}, "undoped_seebeck_coefficient_by_axis_microvolt_per_K": {"best conducting": {"300 K": 64, "600 K": 41, "900 K": -22}, "second": {"300 K": -3, "600 K": -57, "900 K": 22}, "third": {"300 K": 380, "600 K": 210, "900 K": 164}}, "undoped_conductivity_over_relaxation_time_1e18_per_ohm_m_s": {"300 K": 0.01, "600 K": 0.55, "900 K": 2.9}, "undoped_conductivity_over_relaxation_time_by_axis_1e18_per_ohm_m_s": {"best conducting": {"300 K": 0.016, "600 K": 0.89, "900 K": 4.7}, "second": {"300 K": 0.0082, "600 K": 0.42, "900 K": 2.2}, "third": {"300 K": 0.0059, "600 K": 0.34, "900 K": 1.8}}, "undoped_carriers_of_each_sign_per_cm3": {"300 K": 7.6e+16, "600 K": 4.6e+18, "900 K": 2.6e+19}, "fermi_level_below_the_valence_band_top_eV": {"300 K": [-0.06, 0.0, 0.1, 0.34], "600 K": [-0.11, -0.07, 0.07, 0.32], "900 K": [-0.1, -0.09, 0.02, 0.29]}, "conductivity_mass_in_electron_masses": {"300 K": [0.36, 0.37, 0.39, 0.48], "600 K": [0.39, 0.39, 0.41, 0.5], "900 K": [0.43, 0.43, 0.44, 0.55]}, "seebeck_mass_in_electron_masses": {"300 K": [0.73, 0.75, 0.89, 1.5], "600 K": [0.9, 0.91, 0.97, 1.5], "900 K": [1.1, 1.1, 1.1, 1.5]}, "highest_power_factor_over_relaxation_time_1e10_W_per_m_K2_s": {"300 K": 12, "600 K": 40, "900 K": 71}, "doping_at_that_power_factor_per_cm3": {"300 K": 1e+21, "600 K": 1e+21, "900 K": 1e+21}, "seebeck_coefficient_at_that_power_factor_microvolt_per_K": {"300 K": 46, "600 K": 85, "900 K": 117}, "with_a_coefficient_of_at_least_100_microvolt_per_K": {"highest_power_factor_over_relaxation_time_1e10_W_per_m_K2_s": {"300 K": 9.3, "600 K": 36}, "doping_at_that_power_factor_per_cm3": {"300 K": 1e+20, "600 K": 6e+20}, "seebeck_coefficient_at_that_power_factor_microvolt_per_K": {"300 K": 106, "600 K": 101}}, "gap_of_these_bands_eV": 0.28}, "structure": {"cell": {"a": 5.886, "b": 5.847, "c": 5.937, "beta": 115.78}, "sites": [["Co", "4e", 0.2286, 0.0012, 0.2157], ["As", "4e", 0.1571, 0.1344, 0.8259], ["As", "4e", 0.3459, 0.6324, 0.1335]], "relaxed_in": "r²SCAN", "starting_structure": "a measured one from the Crystallography Open Database"}, "ground_state": {"method": "r²SCAN", "program": "dft", "energy_above_hull_meV_per_atom": 0, "magnetic_order": "none"}, "notes_on_the_results": {"notes": ["The bands are r²SCAN's, corrected by a fit to HSE06's own levels at 52 k-points. Near the edges the fit misses a point that is left out of it by about 13 meV, on average.", "The bands have a gap of 0.28 eV, against a gap of 0.24 eV in r²SCAN with spin–orbit coupling. HSE06 was made self-consistent on a thin k-mesh, which can widen a narrow gap by about 0.05 eV.", "Within 0.3 eV of their top, the valence bands have maxima at a point near k = (0.19, 0, 0.31) (2 valleys) and at a point near k = (0.42, 0, −0.31) (2 valleys, 0.21 eV lower). Here k is in the reciprocal axes of the conventional cell. Valleys with a barrier of under 15 meV between them count as one.", "The undoped crystal's own electrons and holes change the coefficient by 10 μV/K or more up to 10¹⁹ per cm³ at 600 K and up to 10²⁰ at 900 K, and the second set's often at heavier doping and lower temperature too. Those values hang on the gap, and on giving electrons and holes the same relaxation time.", "The highest power factor is sought among the dopings of 10¹⁷ to 10²¹ per cm³ that give the coefficient the carriers' own sign, and leave the Fermi level within 0.5 eV of the gap. At 300, 600 and 900 K it is still rising at one of those limits. At 300 and 600 K its coefficient is under 100 μV/K in size, so the carriers' own conduction of heat would leave a poor thermoelectric.", "The remaining notes are on the crystal's structure and ground state.", "In r²SCAN, a gap as narrow as this crystal's is often half the real one, or less."]}, "run_times": {"this_property": ["r²SCAN+SOC single point with band energies, 13 runs (12 atoms, 5×5×5 k-mesh): from 22 s (bands at 10 k-points) to 46 s (bands at 67 k-points) on 16 vCPUs (AMD EPYC), summing to 8.0 min.", "Gaussian-process model of a hybrid's correction to the bands, 4 runs: 2 to 4 s each on 4 vCPUs (AMD EPYC), summing to 11 s.", "HSE06+SOC single point with band energies, 6 runs (12 atoms, 3×3×3 k-mesh, light settings): from 1.7 min (bands at 6 k-points) to 2.9 min (bands at 9 k-points) on 16 vCPUs (AMD EPYC), summing to 14 min.", "BoltzTraP2, band interpolation and Boltzmann transport (12 atoms, 8 bands, 596 irreducible k-points): 29 s on 4 vCPUs (AMD EPYC).", "BoltzTraP2, band interpolation and search for valleys (12 atoms, 8 bands, 596 irreducible k-points): 24 s on 4 vCPUs (AMD EPYC).", "Together these used 5.9 vCPU-hours."]}}